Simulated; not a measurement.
{"formula": "TaS2", "space_group": "P6_3/mmc", "property": "phonon-limited electrical resistivity", "method": {"name": "An attempt at harmonic phonons and their coupling to the electrons by linear response in r²SCAN, without spin–orbit coupling", "program": "dft", "known_error": "In our tests, several metals that have been made had an imaginary phonon in PBEsol, and of the 48 that didn't, three had one in r²SCAN."}, "notes": ["The run wasn't on the structure given, but on the one to which it relaxes again in r²SCAN without dispersion forces or moments.", "The remaining notes are on the crystal's structure and ground state.", "r²SCAN+rVV10 can give a metal moments that are too large, or that the real one lacks, and can choose the wrong order."], "caution": "The crystal's structure or ground state is in some doubt; see the notes after the results.", "structure": {"cell": {"a": 3.344, "c": 23.96}, "sites": [["Ta", "2a", 0, 0, 0], ["Ta", "2b", 0, 0, 0.25], ["S", "4f", "1/3", "2/3", 0.0637], ["S", "4f", "1/3", "2/3", 0.6854]], "relaxed_in": "r²SCAN+rVV10", "starting_structure": "a calculated one from the Materials Cloud three-dimensional crystals database, as copied in the data set Massive Atomic Diversity"}, "values": {"resistivity_300K_microohm_cm": null}, "ground_state": {"method": "r²SCAN+rVV10", "program": "dft", "energy_above_hull_meV_per_atom": 0, "magnetic_order": "antiferromagnetic", "kind_of_order_is_decided_in_this_method": false}, "notes_on_the_results": {"notes": ["No value is given. The ground state has moments, which a run in PBEsol didn't keep, and this calculation is of the crystal without them.", "In r²SCAN it has an imaginary harmonic phonon, of 9.5i meV at q = (0.25, 0, 0) in the reciprocal axes of the cell that is given. The crystal may distort, or be held by its atoms' own motion, or the functional may be wrong. Over the two modes of that frequency, Ta has 70% of the atoms' mean square displacement and S 30%. That displacement is 72% in the plane of a and b and 28% along c. Of the mean square motion between Ta and its nearest neighbours (S), 12% is along the bonds and the rest across them. The run stops at the first phonon past about 2.5i meV, so any that it hadn't reached may be more strongly imaginary.", "The remaining notes are on the crystal's structure and ground state.", "The magnetic order is undecided, since the states that were compared may fill their orbitals differently."]}, "run_times": {"this_property": ["r²SCAN single point (12 atoms, 49 k-points): 5 s on 4 vCPUs (AMD EPYC).", "r²SCAN relaxation, 2 runs (12 atoms): 9 s (242 k-points, 6 steps) and 13 s (450 k-points, 5 steps) on 16 vCPUs (AMD EPYC).", "r²SCAN DFPT electron–phonon coupling with its ground state, Boltzmann resistivity and Eliashberg equations, stopped early after an imaginary phonon (12 atoms, 128 k-points, 16-point q-mesh): 8.0 min on 60 vCPUs (Intel Xeon).", "Together these used 8.1 vCPU-hours."]}}